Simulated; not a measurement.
{"material": "amorphous SiO₂/largely crystalline HfO₂ with an oxide layer of 75% Sc and 25% Gd", "family": "dipole layers between amorphous silica and largely crystalline hafnia", "design": {"dopant": "Sc", "codopant": "Gd", "share": 25}, "added_cations_1e14_per_cm2": {"Gd": 1.81, "Sc": 5.44}, "method": "Learned potentials made this structure. NEP89 quenched the two films, and PET-MAD relaxed them, and then, with every mass set to 25 u, melted the middle of the stack at 5000 K, held it at 3200 K for 4.5 ps, cooled it to 1400 K in 9 ps and then to 100 K, and relaxed it. r²SCAN in VASP at 420 eV (PAW, Γ point, dipole correction) then relaxed it for up to 12 steps, towards 0.12 eV/Å. Atoms tagged 0 stayed where the potentials put them, and those tagged 2 moved as one body. A threshold shift is the vacuum step of a blank, which is the same stack with a layer of HfO₂, less this stack's. The learned potential is poor for open 4f shells, so it melted Y in place of Gd, and only the DFT relaxation tells the two apart. There Gd is trivalent, with its 4f electrons held in the core, so their levels are left out of the gap. Our DFT code has no PAW file of Eu, Gd or Yb with 4f in the core, so VASP calculated these cells. The undoped ones are our DFT code's.", "check_against_measurements": "This method missed its check: for six elements, differences between mean shifts were 0.32 V off, where 0.25 was allowed and predicting no change gives 0.44. That supports a large change's direction, and not its size. The other quantities are unchecked. Measured with Gd alone, in other stacks: about −0.35 V from a cap of unknown dose, though +0.11 V without the gate's silicon overlayer (Caraveo-Frescas et al., Applied Physics Letters, 2012). Measured with Sc alone, in other stacks: −0.05 V for a whole film of its oxide, with fixed charge taken out (Adachi et al., ECS Transactions 11(4), 157, 2007).", "limits": "There is no silicon channel, gate metal or fixed charge, and the layer was put at the interface by hand. The potentials have no explicit long-range electrostatics. PET-MAD's energies favour large dipoles more than r²SCAN's do, so it probably exaggerates differences between layers. The slab's free faces can set its gap. The melt's height is fixed by an assumed volume for each oxide, which the added thickness mostly repeats.", "note": "This is one small glass. Its step scatters from glass to glass by 0.6 to 1.2 V, depending on the layer, so only the mean of many is a prediction. A state's shares are of its weight inside VASP's PAW spheres, and another division would give other shares.", "zero_of_the_shifts": "The blank only adds HfO₂ to HfO₂, which should shift nothing, yet its vacuum step lies 0.26 ± 0.05 V from that of the stack with no layer, for an unknown cause. So the zero of these shifts is unsure by about that much, and those from the blank were mostly more negative than the measured ones.", "threshold_shift_of_all_cells_V": {"mean": -0.302, "standard_error": 0.073, "cells": 128, "mean_from_the_stack_with_no_layer": -0.037}, "r2SCAN": {"vacuum_step_hafnia_less_silica_eV": -1.084, "slab_gap_eV": 4.502, "highest_filled_state_shares": {"O": 0.94, "Si": 0.0, "Hf": 0.05, "Sc": 0.01, "Gd": 0.01}, "lowest_empty_state_shares": {"O": 0.14, "Si": 0.0, "Hf": 0.84, "Sc": 0.01, "Gd": 0.0}, "threshold_shift_V": -0.206, "largest_force_left_eV_per_angstrom": 0.374, "dopants": {"Gd": {"effective_coordination_number": 6.12, "oxygen_bond_angstrom": 2.343, "share_of_its_oxygens_on_Si": 0.46, "share_of_its_oxygens_on_Hf": 0.62}, "Sc": {"effective_coordination_number": 4.83, "oxygen_bond_angstrom": 2.091, "share_of_its_oxygens_on_Si": 0.42, "share_of_its_oxygens_on_Hf": 0.62}}, "Si_O_Si_bridges": 43, "oxygens_on_one_Si": 10, "O_O_bonds": 0}, "structure_from_the_learned_potentials": {"cell_angstrom": [10.5, 10.5, 29.0], "elements": "O O O Si O Si Si Si Si O O O Si O O Si O O Si O Si O O Si O Si O Si O Si O O O O O Si O O Si O Si O O O O O O Si O O O O O O O Si O Si Si Si Si O Si O O O O O Si O O O O Hf O Hf Hf O O O O O O O O O Hf Hf O O O Hf O Hf O O O O Hf O Hf O O O Hf O Hf Hf O O O O Hf Hf Hf O Hf Hf O Hf O O O Hf Hf Hf O O O Hf O Hf O O O O O O O O Hf O O O Sc Gd O O Sc O O Sc O Sc O O O O O Sc Gd O O Sc", "tags": "10100111100101111100001100001000111111010101001000010001111010110101010022122122122221112121112222212211211121221221111211112212122111212111122211111111111111111111", "positions_angstrom": [[2.888, 5.304, 10.362], [8.64, 5.703, 7.703], [2.021, 9.776, 9.343], [5.654, 4.928, 6.894], [6.681, 10.021, 9.003], [6.196, 1.032, 9.24], [0.684, 2.522, 10.961], [2.662, 6.358, 11.599], [1.642, 4.823, 9.421], [6.353, 4.644, 8.34], [8.553, 8.902, 7.585], [0.281, 10.094, 12.86], [1.719, 0.686, 8.684], [6.211, 3.377, 11.643], [6.726, 6.015, 11.505], [8.483, 1.064, 10.787], [5.244, 1.171, 10.557], [3.496, 9.778, 15.986], [2.967, 1.622, 6.115], [2.766, 3.223, 5.804], [8.082, 9.222, 9.082], [2.188, 3.916, 8.173], [7.933, 7.886, 10.03], [0.72, 1.032, 13.382], [8.873, 7.211, 5.556], [7.969, 4.474, 8.55], [9.904, 9.843, 5.544], [2.728, 4.519, 6.758], [8.228, 4.339, 12.907], [0.227, 0.651, 6.085], [0.451, 7.987, 6.926], [4.494, 1.259, 5.622], [9.796, 3.396, 17.876], [8.995, 10.195, 10.076], [8.235, 4.444, 10.147], [2.732, 8.367, 9.562], [9.668, 2.038, 11.155], [6.181, 8.579, 11.886], [8.563, 2.838, 6.162], [1.81, 1.107, 14.612], [8.208, 5.837, 6.133], [7.532, 1.81, 9.724], [2.876, 1.287, 7.709], [7.471, 1.013, 12.145], [8.455, 3.114, 7.776], [5.592, 3.574, 6.028], [2.041, 5.813, 12.947], [9.53, 8.482, 6.372], [0.432, 0.506, 7.701], [6.58, 5.996, 6.085], [1.726, 0.815, 5.423], [1.93, 7.601, 10.784], [4.114, 5.325, 7.019], [0.811, 6.047, 8.712], [7.326, 1.817, 5.747], [7.366, 7.523, 11.532], [1.459, 1.722, 9.835], [5.919, 1.793, 11.934], [4.566, 8.566, 11.796], [1.43, 6.865, 7.46], [7.904, 4.067, 14.489], [1.761, 5.754, 6.309], [7.352, 4.526, 11.53], [0.661, 4.046, 10.446], [8.563, 4.352, 5.477], [4.068, 7.021, 12.224], [5.712, 1.647, 7.861], [4.204, 8.631, 10.189], [5.797, 2.002, 6.29], [8.357, 7.544, 12.822], [2.737, 7.598, 8.09], [9.898, 2.016, 5.781], [8.198, 3.156, 21.764], [9.672, 10.155, 23.148], [5.282, 6.545, 18.13], [9.674, 3.156, 23.148], [1.835, 8.405, 22.045], [3.943, 4.771, 15.432], [0.468, 4.904, 23.516], [2.948, 6.655, 21.76], [9.043, 6.108, 18.517], [5.669, 6.657, 21.566], [8.527, 1.407, 23.577], [3.276, 4.906, 23.574], [8.196, 6.659, 21.764], [1.383, 2.139, 12.357], [5.635, 3.234, 19.362], [9.938, 5.499, 16.698], [0.467, 8.406, 23.519], [4.387, 3.934, 17.911], [5.668, 10.156, 21.567], [5.974, 10.269, 19.422], [3.257, 7.062, 16.529], [0.266, 6.854, 19.407], [0.421, 3.155, 21.56], [5.716, 1.405, 23.523], [2.95, 3.156, 21.76], [8.527, 8.408, 23.577], [4.422, 3.154, 23.15], [7.013, 1.623, 19.885], [7.085, 1.407, 22.052], [3.275, 1.406, 23.574], [9.74, 8.804, 18.676], [6.812, 4.856, 19.894], [7.087, 4.906, 22.05], [4.407, 1.77, 16.027], [6.993, 6.69, 18.946], [0.568, 10.145, 19.47], [0.419, 10.154, 21.561], [6.771, 3.098, 17.646], [0.419, 6.656, 21.562], [8.528, 4.908, 23.576], [8.696, 9.283, 16.859], [7.083, 8.407, 22.054], [1.837, 4.904, 22.045], [1.782, 1.324, 19.999], [5.376, 3.532, 16.066], [3.413, 0.807, 17.569], [9.832, 1.314, 19.35], [4.419, 10.155, 23.151], [6.885, 8.447, 19.915], [6.832, 5.125, 15.119], [1.281, 4.946, 19.643], [8.318, 1.85, 18.13], [1.836, 1.406, 22.044], [9.672, 6.656, 23.148], [1.516, 8.36, 19.964], [5.716, 4.905, 23.521], [1.189, 4.611, 16.254], [4.42, 6.654, 23.151], [5.671, 3.155, 21.566], [1.824, 8.56, 16.419], [9.256, 6.856, 15.442], [1.898, 2.351, 17.667], [3.274, 8.406, 23.572], [4.606, 9.565, 18.229], [0.467, 1.406, 23.516], [9.878, 1.726, 14.025], [10.484, 9.183, 15.871], [9.048, 1.018, 16.436], [0.76, 2.94, 19.278], [2.947, 10.156, 21.761], [8.196, 10.157, 21.764], [5.715, 8.406, 23.526], [2.897, 5.186, 17.15], [10.323, 8.219, 13.823], [7.228, 7.826, 17.011], [7.93, 9.456, 14.922], [5.014, 8.051, 16.827], [7.1, 2.655, 14.811], [0.943, 6.852, 17.53], [3.752, 0.425, 14.267], [9.274, 4.071, 15.347], [8.13, 0.896, 14.43], [1.735, 10.128, 17.835], [1.863, 7.908, 14.535], [5.089, 1.538, 13.249], [3.878, 9.598, 12.791], [5.314, 7.533, 14.868], [7.265, 7.282, 14.801], [0.418, 2.52, 15.931], [4.602, 1.428, 19.113], [7.385, 10.473, 17.975], [3.451, 6.601, 14.364]]}, "structure_after_r2SCAN": {"cell_angstrom": [10.5, 10.5, 29.0], "elements": "O O O Si O Si Si Si Si O O O Si O O Si O O Si O Si O O Si O Si O Si O Si O O O O O Si O O Si O Si O O O O O O Si O O O O O O O Si O Si Si Si Si O Si O O O O O Si O O O O Hf O Hf Hf O O O O O O O O O Hf Hf O O O Hf O Hf O O O O Hf O Hf O O O Hf O Hf Hf O O O O Hf Hf Hf O Hf Hf O Hf O O O Hf Hf Hf O O O Hf O Hf O O O O O O O O Hf O O O Sc Gd O O Sc O O Sc O Sc O O O O O Sc Gd O O Sc", "tags": "10100111100101111100001100001000111111010101001000010001111010110101010022122122122221112121112222212211211121221221111211112212122111212111122211111111111111111111", "positions_angstrom": [[2.882, 5.334, 10.387], [8.64, 5.703, 7.703], [2.031, 9.796, 9.35], [5.654, 4.928, 6.894], [6.681, 10.021, 9.003], [6.217, 1.04, 9.23], [0.732, 2.542, 10.939], [2.647, 6.438, 11.574], [1.654, 4.834, 9.424], [6.353, 4.644, 8.34], [8.553, 8.902, 7.585], [0.515, 10.012, 12.675], [1.719, 0.686, 8.684], [6.302, 3.419, 11.605], [6.799, 6.036, 11.497], [8.536, 1.08, 10.735], [5.29, 1.211, 10.556], [3.786, 9.89, 15.93], [2.967, 1.622, 6.115], [2.766, 3.223, 5.804], [8.082, 9.222, 9.082], [2.188, 3.916, 8.173], [7.976, 7.858, 9.965], [0.894, 0.934, 13.254], [8.873, 7.211, 5.556], [7.969, 4.474, 8.55], [9.904, 9.843, 5.544], [2.728, 4.519, 6.758], [8.391, 4.375, 12.814], [0.227, 0.651, 6.085], [0.451, 7.987, 6.926], [4.494, 1.259, 5.622], [10.06, 3.571, 17.686], [9.021, 10.196, 10.04], [8.304, 4.461, 10.118], [2.768, 8.402, 9.524], [9.724, 2.04, 11.106], [6.252, 8.575, 11.81], [8.563, 2.838, 6.162], [1.982, 1.046, 14.488], [8.208, 5.837, 6.133], [7.57, 1.813, 9.678], [2.876, 1.287, 7.709], [7.543, 1.045, 12.099], [8.455, 3.114, 7.776], [5.592, 3.574, 6.028], [1.855, 6.087, 12.892], [9.53, 8.482, 6.372], [0.432, 0.506, 7.701], [6.58, 5.996, 6.085], [1.726, 0.815, 5.423], [1.95, 7.669, 10.741], [4.114, 5.325, 7.019], [0.811, 6.047, 8.712], [7.326, 1.817, 5.747], [7.452, 7.533, 11.48], [1.483, 1.779, 9.777], [6.006, 1.844, 11.902], [4.642, 8.584, 11.712], [1.43, 6.865, 7.46], [8.087, 4.154, 14.402], [1.761, 5.754, 6.309], [7.443, 4.557, 11.499], [0.68, 4.077, 10.465], [8.563, 4.352, 5.477], [4.091, 7.05, 12.159], [5.712, 1.647, 7.861], [4.253, 8.639, 10.113], [5.797, 2.002, 6.29], [8.497, 7.621, 12.707], [2.737, 7.598, 8.09], [9.898, 2.016, 5.781], [8.532, 3.365, 21.492], [10.006, 10.364, 22.877], [5.551, 6.75, 18.036], [10.008, 3.364, 22.877], [2.169, 8.614, 21.774], [4.135, 4.883, 15.295], [0.802, 5.112, 23.245], [3.282, 6.864, 21.489], [9.321, 6.273, 18.34], [6.003, 6.866, 21.296], [8.861, 1.616, 23.306], [3.61, 5.114, 23.304], [8.53, 6.868, 21.493], [1.515, 2.119, 12.275], [5.949, 3.43, 19.141], [10.159, 5.591, 16.524], [0.801, 8.615, 23.248], [4.67, 4.137, 17.757], [6.002, 10.365, 21.296], [6.255, 10.473, 19.206], [3.474, 7.192, 16.454], [0.523, 7.073, 19.161], [0.755, 3.364, 21.289], [6.05, 1.614, 23.252], [3.284, 3.365, 21.489], [8.861, 8.617, 23.306], [4.756, 3.363, 22.879], [7.336, 1.815, 19.659], [7.419, 1.616, 21.781], [3.609, 1.615, 23.302], [10.014, 8.97, 18.481], [7.137, 5.035, 19.66], [7.421, 5.116, 21.779], [4.6, 1.907, 15.934], [7.28, 6.891, 18.777], [0.829, 10.344, 19.228], [0.753, 10.363, 21.29], [7.045, 3.246, 17.432], [0.753, 6.865, 21.29], [8.862, 5.117, 23.305], [8.958, 9.446, 16.671], [7.417, 8.616, 21.782], [2.171, 5.113, 21.774], [2.1, 1.494, 19.722], [5.576, 3.67, 15.925], [3.656, 0.968, 17.462], [10.12, 1.503, 19.136], [4.753, 10.364, 22.88], [7.211, 8.674, 19.685], [7.029, 5.224, 15.024], [1.627, 5.135, 19.354], [8.594, 2.011, 17.928], [2.17, 1.615, 21.773], [10.006, 6.865, 22.877], [1.807, 8.573, 19.694], [6.05, 5.114, 23.25], [1.399, 4.774, 16.015], [4.754, 6.863, 22.88], [6.005, 3.364, 21.295], [2.034, 8.708, 16.273], [9.479, 6.846, 15.188], [2.194, 2.617, 17.462], [3.608, 8.614, 23.302], [4.812, 9.741, 18.155], [0.801, 1.616, 23.245], [10.054, 1.663, 13.855], [10.679, 9.172, 15.641], [9.343, 1.122, 16.286], [1.043, 3.135, 19.043], [3.281, 10.365, 21.49], [8.53, 10.366, 21.493], [6.049, 8.614, 23.255], [3.053, 5.282, 17.062], [10.749, 7.996, 13.527], [7.526, 7.952, 16.871], [8.013, 9.587, 14.85], [5.23, 8.216, 16.732], [7.264, 2.751, 14.701], [1.146, 6.992, 17.295], [3.934, 0.458, 14.193], [9.479, 4.11, 15.21], [8.269, 0.99, 14.316], [1.894, 10.382, 17.545], [2.267, 8.149, 14.419], [5.223, 1.634, 13.246], [4.008, 9.676, 12.664], [5.521, 7.635, 14.764], [7.516, 7.428, 14.677], [0.693, 2.621, 15.701], [4.921, 1.635, 18.915], [7.627, 10.657, 17.751], [3.731, 6.726, 14.353]]}, "run_times": ["melt and quench of 2 cells with the learned potential PET-MAD, 64 runs (164 atoms): 2,049 to 6,253 s each on 4 vCPUs (AMD EPYC, Intel Xeon).", "r²SCAN relaxation in VASP, 128 runs (164 atoms): 1,185 to 4,456 s each on 16 vCPUs (AMD EPYC, Intel Xeon).", "HSE06 single point in VASP, 4 runs (164 atoms): 1,251 to 1,996 s each on 16 vCPUs (AMD EPYC, Intel Xeon)."]}